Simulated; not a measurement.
{"formula": "LiAcO2", "space_group": "Cmcm", "property": "electric field gradients and quadrupole couplings", "method": {"name": "r²SCAN", "program": "dft", "known_error": "In our tests on 74 crystals, 83 quadrupole couplings of various elements lay typically 10% from the measured ones, and within 25% four times in five, though small ones can be far off."}, "notes": ["The gradients are for atoms at rest. Vzz is the tensor's principal value of largest size. A coupling is the size of eQVzz/h, for the isotope's tabulated quadrupole moment Q (Stone, IAEA, INDC(NDS)-0833, 2021). A site's number counts its element's sites in the structure's order.", "We haven't compared a gradient at Ac with measurement, so the known error doesn't cover it.", "The values leave out spin–orbit coupling.", "The remaining notes are on the crystal's structure and ground state.", "The gap in r²SCAN is typically 20 to 30% too narrow, by our tests."], "structure": {"cell": {"a": 3.53, "b": 11.077, "c": 5.58}, "sites": [["Li", "4c", 0, 0.1105, 0.25], ["Ac", "4c", 0, 0.3763, 0.25], ["O", "4a", 0, 0, 0], ["O", "4c", 0, 0.7092, 0.25]], "relaxed_in": "r²SCAN", "starting_structure": "a calculated one from the Alexandria database"}, "values": {"sites": {"Li": {"Vzz_1e21_V_per_m2": -0.024, "asymmetry": 0.61, "Vzz_axis": "along c", "isotope": "7Li", "quadrupole_coupling_size_MHz": 0.023, "highest_NQR_line_MHz": 0.012}, "Ac": {"Vzz_1e21_V_per_m2": -17.2, "asymmetry": 0.77}, "O1": {"Vzz_1e21_V_per_m2": -3.12, "asymmetry": 0.17, "isotope": "17O", "quadrupole_coupling_size_MHz": 1.93, "highest_NQR_line_MHz": 0.576}, "O2": {"Vzz_1e21_V_per_m2": 1.42, "asymmetry": 0.13, "isotope": "17O", "quadrupole_coupling_size_MHz": 0.881, "highest_NQR_line_MHz": 0.264}}}, "ground_state": {"method": "r²SCAN", "program": "dft", "energy_above_hull_meV_per_atom": 25, "magnetic_order": "none"}, "run_times": {"this_property": ["r²SCAN single point with electric field gradients (8 atoms, 384 k-points): 23 s on 4 vCPUs (Intel Xeon)."]}}